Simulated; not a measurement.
{"formula": "Sc4GeSiN2", "space_group": "P-6m2", "property": "electric field gradients and quadrupole couplings", "method": {"name": "r²SCAN", "program": "dft", "known_error": "In our tests on 74 crystals, 83 quadrupole couplings of various elements lay typically 10% from the measured ones, and within 25% four times in five, though small ones can be far off."}, "notes": ["The gradients are for atoms at rest. Vzz is the tensor's principal value of largest size. A coupling is the size of eQVzz/h, for the isotope's tabulated quadrupole moment Q (Stone, IAEA, INDC(NDS)-0833, 2021). A site's number counts its element's sites in the structure's order."], "caution": "Some of these results are doubtful; see the notes after them.", "structure": {"cell": {"a": 3.228, "c": 13.459}, "sites": [["Sc", "2g", 0, 0, 0.3424], ["Sc", "2h", "1/3", "2/3", 0.1608], ["Ge", "1a", 0, 0, 0], ["Si", "1d", "1/3", "2/3", 0.5], ["N", "2i", "2/3", "1/3", 0.2506]], "relaxed_in": "r²SCAN", "starting_structure": "a calculated one from the Open Quantum Materials Database"}, "values": {"sites": {"Sc1": {"Vzz_1e21_V_per_m2": -0.03}, "Sc2": {"Vzz_1e21_V_per_m2": 0.17, "asymmetry": 0.0, "Vzz_axis": "along c", "isotope": "45Sc", "quadrupole_coupling_size_MHz": 0.907, "highest_NQR_line_MHz": 0.194}, "Ge": {"Vzz_1e21_V_per_m2": -23.7, "asymmetry": 0.0, "isotope": "73Ge", "quadrupole_coupling_size_MHz": 112, "highest_NQR_line_MHz": 18.7}, "Si": {"Vzz_1e21_V_per_m2": -9.26, "asymmetry": 0.0}, "N": {"Vzz_1e21_V_per_m2": 0.26, "asymmetry": 0.0, "isotope": "14N", "quadrupole_coupling_size_MHz": 0.127, "highest_NQR_line_MHz": 0.095}}}, "ground_state": {"method": "r²SCAN", "program": "dft", "energy_above_hull_meV_per_atom": 138, "magnetic_order": "none"}, "notes_on_the_results": {"notes": ["At Sc1, a coarser mesh of k-points changes the gradient by 23%.", "At Sc2, a coarser mesh of k-points changes the gradient by 5%.", "At Ge, Si and N, a coarser mesh of k-points may change the gradient by up to a quarter, or by 0.04 × 10²¹ V/m² where it is small.", "At Sc1 the asymmetry comes out as 0.00, with Vzz along c, and 45Sc's coupling and highest NQR line as 0.142 and 0.03 MHz. Only Vzz is given as a value, and it shows only that the gradient is near zero, since in a metal so small a one may be mostly the k-mesh's noise."]}, "run_times": {"this_property": ["r²SCAN single point with electric field gradients (8 atoms, 3,750 k-points): 17 s on 16 vCPUs (Intel Xeon).", "r²SCAN single point with electric field gradients (8 atoms, 2,000 k-points): 31 s on 4 vCPUs (Intel Xeon).", "Together these used 6.6 vCPU-minutes."]}}